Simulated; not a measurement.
{"formula": "Ga2TeSe4", "space_group": "I4/m", "property": "point defect", "of": {"defect": "F on Se's site"}, "method": {"name": "r²SCAN+rVV10 supercell at one k-point, searched from several starting structures in PBEsol, corrected for its size, and set against HSE06's band edges", "program": "VASP 6.6.1, with our DFT code for the band edges and the permittivity, and pydefect 0.10.1 for the correction"}, "notes": ["Charges from +1 to −1 were calculated, in a supercell of 56 atoms whose images lie 12.4 Å apart. There, at one mean-value k-point, away from Γ, VASP relaxed eleven defect structures with PBEsol, and then, with r²SCAN+rVV10, the best at each charge that the defect held. A relaxation stops, often at its first step in the second functional, once it is predicted to gain under 4 meV more in the first or 8 meV in the second, and that gain is counted. One that runs out of steps may have up to 50 meV left. The size correction (after Kumagai and Oba) uses a static permittivity of 10 to 23 by axis.", "F₂ is taken as no richer than at 1000 K and 1 bar, and all else is at 0 K.", "Only the nearest neighbours are listed, so longer bonds may be left out.", "The remaining notes are on the crystal's structure and ground state.", "The gap in r²SCAN+rVV10 is typically 20 to 30% too narrow, by our tests."], "values": {"host_band_gap_eV": 2.2, "stable_charges": [1, -1], "transition_levels": [{"charges": "+1/-1", "above_valence_band_eV": 1.18, "below_conduction_band_eV": 1.02}], "formation_energy_with_fermi_level_at_valence_band_top_eV": {"+1": 0.53, "0": 1.89, "-1": 2.89}, "formation_energy_with_fermi_level_in_mid_gap_eV": 1.62, "growth_for_these_energies": {"favours_the_defect": "most", "chemical_potentials_from_elements_at_0_K_eV": {"F": -3.39, "Se": -0.09}, "in_equilibrium_with": ["elemental Te", "solid Ga₂Se₃ from the Materials Project", "solid GaF₃ from the Materials Project"]}, "capture_of_a_carrier": {"charge_before": 0, "captures": "electron", "zero_phonon_line_eV": 1.2, "relaxation_energy_eV": 1.07, "mean_phonon_energy_meV": 9, "huang_rhys_factor": 116.9, "classical_barrier_to_nonradiative_capture_eV": 0.0, "emission_peak_if_radiative_eV": null, "emission_width_at_300_K_eV": null}}, "structure": {"cell": {"a": 7.509, "c": 6.402}, "sites": [["Ga", "4d", 0, 0.5, 0.25], ["Te", "2a", 0, 0, 0], ["Se", "8h", 0.1769, 0.3329, 0]], "relaxed_in": "r²SCAN+rVV10", "starting_structure": "a calculated one, made by putting other elements into a structure from the Materials Project or the Crystallography Open Database and relaxing it with the learned potential PET-OMat"}, "ground_state": {"method": "r²SCAN+rVV10", "program": "our DFT code", "energy_above_hull_meV_per_atom": 0, "magnetic_order": "none"}, "notes_on_the_results": {"notes": ["Aligned by the mean electrostatic potential, HSE06's valence-band top lies 0.29 eV below r²SCAN+rVV10's, and its conduction-band bottom 0.19 eV above r²SCAN+rVV10's, whose gap is 1.72 eV with the supercell's settings. These values leave out spin–orbit coupling, which hardly changes the ground state's gap. Unless it is said below, a deep level stays put while those edges move, so its depth changes by that edge's shift.", "The level (+1/−1) takes more than one electron at once (negative U), and there the charge 0 lies 0.18 eV higher.", "At a charge of +1, it has 2 Ga at 2.00 Å, where Se had 2 Ga at 2.43 Å and 1 Te at 2.83 Å (of which 1 Te is now 3.18 Å away), and lies 0.8 Å off the site. At a charge of −1, it has 2 Ga at 1.89 to 2.23 Å, where Se had 2 Ga at 2.43 Å and 1 Te at 2.83 Å (of which 1 Te is now 3.18 Å away), and lies 1.0 Å off the site, and one Te atom has moved 0.7 Å towards the defect's site.", "At a charge of 0 the defect can capture an electron from the conduction-band bottom, which frees 1.20 eV. The atoms then move, by 13.8 amu^½ Å in mass-weighted distance, and give 1.07 eV to phonons, so the emission peaks at 0.13 eV. Of that relaxation, 0.09 eV is the correction for the cell's size, mostly for the ions' polarisation beyond it. The motion and its forces are only those within the cell. By the forces that set off that motion, the phonons' mean energy is 9 meV, and so the Huang–Rhys factor is 117. That makes the band 0.23 eV wide at half its height in the cold, and 0.56 eV at 300 K. The two states' parabolas cross 0.00 eV up, which is the classical barrier to capture without light. Any error in HSE06's gap passes into these energies. This capture is at the level (0/−1), 1.00 eV above the valence-band top and 1.20 eV below the conduction-band bottom. That isn't among the levels above, since the state at a charge of 0 misses being stable by 0.18 eV where it comes nearest. In that state, with one unpaired electron and 86% of the atoms' spin on one Te and one Se, it has 2 Ga at 1.98 Å, where Se had 2 Ga at 2.43 Å and 1 Te at 2.83 Å (of which 1 Te is now 3.15 Å away), and lies 0.9 Å off the site. Stiff modes rule the phonons' mean energy, so the Huang–Rhys factor is a lower bound. By these energies so much of what the capture frees goes to phonons that it would hardly give light, so its peak and width are only for information. In our tests in GaN, this method's emission peaks were 0.15 to 0.9 eV too low."], "on_the_method": {"known_error": "Twenty donors' levels were 0.15 eV from measured ones on average, but the seven deeper than 0.1 eV were 0.4 off and the worst 1.4; formation energies were 0.5 eV off for Schottky and Frenkel pairs, nearly all in halides, and a like calculation of neutral oxygen vacancies was 0.8 eV off."}}, "run_times": {"this_property": ["Our DFT code, r²SCAN single point, 2 runs (7 atoms): 6 s (45 k-points) and 11 s (6×6×6 k-mesh) on 4 vCPUs (AMD EPYC).", "Our DFT code, r²SCAN single point with band energies, 3 runs (7 atoms, 45 k-points): from 6 s to 9 s (both of those: bands at 45 k-points) on 4 vCPUs (AMD EPYC), summing to 24 s.", "Our DFT code, HSE06 single point with band energies (7 atoms, 45 k-points, bands at 8 k-points): 3.1 min on 16 vCPUs (Intel Xeon).", "Our DFT code, r²SCAN single point with band energies (7 atoms, 108 k-points, bands at 4 k-points): 7 s on 4 vCPUs (Intel Xeon).", "Our DFT code, r²SCAN DFPT Γ-point phonons, permittivity and Born charges with their ground state (7 atoms, 96 k-points, further k-points of its own for the field's response): 39 s on 16 vCPUs (Intel Xeon).", "pydefect, finite-size charge corrections, 12 runs: 2 to 3 s each on 4 vCPUs (AMD EPYC), summing to 32 s.", "Its runs, timed or not, include those on the perfect crystal, and any on an element, but not those behind its hull of competing phases."]}}